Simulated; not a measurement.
{"formula": "Ag2HgGeTe2Se2", "space_group": "C2", "property": "point defect", "of": {"defect": "Te vacancy"}, "method": {"name": "DD-RSH-CAM supercell at one k-point, with the atoms held where r²SCAN+rVV10 left them after a search in PBEsol, and corrected for its size", "program": "VASP 6.6.1, with our DFT code for the band gap and the permittivities, and pydefect 0.10.1 for the correction", "known_error": "Seven anion vacancies' levels were 0.2 eV from measured ones on average."}, "notes": ["Those differ slightly, which adds to the error of any difference between the runs, and can by itself fail a check.", "Only the nearest neighbours are listed, so longer bonds may be left out.", "The remaining notes are on the crystal's structure and ground state.", "The ground state's two gaps alone don't show whether spin–orbit coupling has inverted the bands.", "r²SCAN+rVV10 puts Cu's and Ag's filled d levels too high, so such a compound's gap is typically 0.6 to 1.1 eV too narrow, and can close."], "caution": "Some of these results are doubtful; see the notes after them.", "values": {"host_band_gap_eV": 0.7, "stable_charges": [2, 0], "further_charges_may_be_stable": true, "transition_levels": [{"charges": "+2/0", "above_valence_band_eV": 0.28, "below_conduction_band_eV": 0.42}]}, "structure": {"cell": {"a": 13.499, "b": 6.108, "c": 6.079, "beta": 115.28}, "sites": [["Ag", "4c", 0.2451, 0, 0.2891], ["Hg", "2a", 0, 0.4065, 0], ["Ge", "2b", 0, 0.9214, 0.5], ["Te", "4c", 0.1357, 0.1824, 0.8364], ["Se", "4c", 0.1112, 0.7208, 0.3556]], "relaxed_in": "r²SCAN+rVV10", "starting_structure": "a calculated one from the Open Quantum Materials Database"}, "ground_state": {"method": "r²SCAN+rVV10", "program": "our DFT code", "energy_above_hull_meV_per_atom": 32, "magnetic_order": "none"}, "notes_on_the_results": {"notes": ["Charges from +2 to 0 were calculated, in a supercell of 48 atoms whose images lie 11.5 Å apart. There, at one mean-value k-point, away from Γ, VASP relaxed seven defect structures with PBEsol, and then, with r²SCAN+rVV10, the best at each charge that the defect held. A relaxation stops, often at its first step in the second functional, once it is predicted to gain under 4 meV more in the first or 8 meV in the second, and that gain is counted. One that runs out of steps may have up to 50 meV left. The size correction (after Kumagai and Oba) uses a static permittivity taken as 13.1 to 18.6 by axis. In our DFT code's perturbation theory with r²SCAN a polar vibration is too near zero in frequency to fix the permittivity, and that vibration is taken as real and very soft. That functional gives this crystal a direct gap of only 0.24 eV, so the permittivity is a rough one, from a coarse k-mesh that avoids the points of high symmetry.", "VASP then ran DD-RSH-CAM on three of the defect's structures and on the perfect cell, with the atoms held. Those are the states that were stable in r²SCAN or might become so, and the hybrid hasn't tested any other charge. The valence-band top is the perfect cell's highest level, moved by r²SCAN's step from its k-point to the true top, and the gap of 0.7 eV is DD-RSH-CAM's by our DFT code. These values leave out spin–orbit coupling, which narrows the ground state's gap by 0.10 eV. DD-RSH-CAM's share of exact exchange falls from 100% at short range to 8% at long range, which is the inverse of the crystal's electronic permittivity, and is half way between at 0.4 Å.", "As the Fermi level rises through the gap, the defect's charge goes from +2 to 0. (+2/0) lies 0.28 eV above the valence-band top and 0.42 eV below the conduction-band bottom. It takes more than one electron at once (negative U), and there the charge +1 lies 0.27 eV higher. No negative state was found to be stable in the gap.", "Counting from the valence-band top, the study from r²SCAN+rVV10's energies, in HSE06's gap of 0.6 eV, has (+2/0) at 0.20 eV. That puts (+2/0) 0.37 eV below HSE06's conduction-band bottom.", "At a charge of +2, one Ag atom nearby moves 1.1 Å away from the site, and then has 2 Se at 2.52 to 2.59 Å, 1 Te at 2.73 Å and 1 Ag at 3.06 Å. At a charge of 0, one Ag atom nearby moves 1.0 Å away from the site, and then has 2 Se at 2.52 to 2.57 Å and 1 Te at 2.73 Å.", "No run was made at a negative charge, since the search stops where PBEsol shows no level of the defect's own for more electrons, so such a state isn't ruled out. That near the valence-band top, and at so high a charge, (+2/0) may not lie in the gap at all, given the error of the correction for the cell's size. Not every starting structure settled in the search for a distortion that traps an electron at a charge of +2, so a lower state at a charge of +1 may have been missed.", "The remaining notes are on the crystal's structure and ground state.", "The crystal's relaxation moved far from the starting structure."]}, "run_times": {"this_property": ["Our DFT code, r²SCAN DFPT permittivity and Born charges with their ground state (8 atoms, 200 k-points, 10×10×10 k-mesh for the density and further k-points of its own for the field's response): 3.3 min on 16 vCPUs (AMD EPYC).", "Our DFT code, RPA@r²SCAN dielectric matrix at one q-point with its ground state (8 atoms, 4 k-points, 945 empty bands, 150 eV screening cutoff): 23 s on 16 vCPUs (AMD EPYC).", "Our DFT code, DD-RSH-CAM single point, 2 runs (8 atoms, 75 k-points): 2.6 to 3.2 min each on 16 vCPUs (AMD EPYC).", "Our DFT code, DD-RSH-CAM's screened stand-in single point with band energies, 2 runs (8 atoms, 75 k-points): 3.3 min (bands at 3 k-points) and 3.5 min (bands at 5 k-points) on 16 vCPUs.", "Our DFT code, r²SCAN single point, 2 runs (8 atoms): 12 s (48 k-points) and 23 s (200 k-points) on 4 vCPUs (AMD EPYC).", "Our DFT code, r²SCAN single point with band energies (8 atoms, 96 k-points, bands at 185 k-points): 17 s on 16 vCPUs (AMD EPYC).", "Our DFT code, r²SCAN single point with band energies (8 atoms, 96 k-points, bands at 5 k-points): 19 s on 4 vCPUs (AMD EPYC).", "Our DFT code, HSE06 single point with band energies, 2 runs (8 atoms, 75 k-points): 2.0 min (bands at 3 k-points) and 3.2 min (bands at 5 k-points) on 16 vCPUs.", "Our DFT code, HSE06 single point (8 atoms, 75 k-points): 2.5 min on 16 vCPUs (Intel Xeon Platinum 8488C).", "Our DFT code, r²SCAN single point with band energies (8 atoms, 75 k-points, bands at 4 k-points): 24 s on 4 vCPUs (Intel Xeon 6975P-C).", "Our DFT code, r²SCAN DFPT permittivity and Born charges with their ground state (8 atoms, 42 k-points): 9.4 min on 4 vCPUs (AMD EPYC 9R45).", "Our DFT code, r²SCAN DFPT Γ-point phonons with their ground state (8 atoms, 42 k-points): 92 min on 4 vCPUs (AMD EPYC 7R32).", "pydefect, finite-size charge corrections, 8 runs: 2 to 3 s each on 4 vCPUs (AMD EPYC), summing to 23 s.", "Its runs, timed or not, include those on the perfect crystal, and the semilocal search for the defect's structures."]}}